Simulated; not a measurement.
{"formula": "Sr2H3Br", "space_group": "P-3m1", "property": "refractive index and optical absorption", "method": {"name": "r²SCAN by independent particles, moved to HSE06's gap, without excitons, local fields, phonons or spin–orbit coupling", "program": "dft", "known_error": "In our tests on 54 crystals with direct gaps over 1.2 eV, it missed the refractive index measured below the gap by 3% on average, while Abbe numbers were about a quarter too high, and absorption near the edge was often only half the measured."}, "notes": ["The onsets share the error of HSE06's gap. In our tests on 150 semiconductors to which it gave 1 to 4 eV, HSE06 missed the measured gap by 0.3 eV on average, and was up to about 1 eV too narrow in ionic ones.", "The remaining notes are on the crystal's structure and ground state.", "The gap in r²SCAN is typically 20 to 30% too narrow, by our tests."], "values": {"refractive_index_at_long_wavelengths": 1.96, "electronic_permittivity": 3.83, "refractive_index_at_589_nm": 2.03, "refractive_index_at_589_nm_by_polarisation": {"across c": 2.05, "along c": 1.98}, "birefringence_at_long_wavelengths": 0.051, "birefringence_at_589_nm": 0.072, "abbe_number": 17, "onset_of_direct_absorption_at_1_per_μm_eV": 3.57, "onset_above_band_gap_eV": 0.54, "onset_of_direct_absorption_at_10_per_μm_eV": 3.89, "direct_absorption_at_589_nm_per_μm": 0, "efficiency_of_an_ideal_solar_cell_0.5_μm_thick_by_direct_absorption_percent": 1.8}, "structure": {"cell": {"a": 4.164, "c": 7.223}, "sites": [["Sr", "2d", "1/3", "2/3", 0.1913], ["H", "1a", 0, 0, 0], ["H", "2d", "1/3", "2/3", 0.8481], ["Br", "1b", 0, 0, 0.5]], "relaxed_in": "r²SCAN", "starting_structure": "a calculated one, made by putting other elements into a structure from the Materials Project or the Crystallography Open Database and relaxing it with the learned potential PET-OMat"}, "ground_state": {"method": "r²SCAN", "program": "dft", "energy_above_hull_meV_per_atom": 5, "magnetic_order": "none"}, "notes_on_the_results": {"notes": ["Every transition is moved up by 0.33 eV, which makes the least direct gap 3.06 eV, as in HSE06. The band gap in HSE06 is 3.03 eV, and without phonons nothing is absorbed between the two.", "The transition across r²SCAN's least direct gap, at A, is weak: its Kane energy 2|p|²/m is 0.59 eV, as a mean over polarisations (0.00 across c and 1.8 along c). The first transition at that point whose mean Kane energy is 1 eV or more lies 0.53 eV higher.", "Direct absorption that is under 1 per μm, but can still matter in a thick piece, begins at the least direct gap of 3.06 eV.", "Some polarisation reaches 1 per μm at 3.18 eV, and at 3.58 eV all of them do, a spread of 0.40 eV. By axis, it is first reached at 3.58 eV across c and 3.18 eV along c.", "Up to 10 eV, the mean ε₂, smoothed by 0.1 eV, has peaks of 5.3 at 6.8 eV, 4.5 at 8.4 eV and 3.6 at 9.0 eV.", "Sunlight (AM1.5G) offers 1.7 mA/cm² above the band gap of 3.03 eV, of which a film 500 nm thick on a mirror, with no reflection at its front, absorbs 0.7. With only the radiative loss of a perfect absorber with that gap, a film's efficiency would be 1.8%."]}, "run_times": {"this_property": ["HSE06 single point with band energies (6 atoms, 144 k-points, bands at 1 k-point): 11 s on 16 vCPUs (AMD EPYC).", "r²SCAN single point with independent-particle optics (6 atoms, 196 k-points, 48 bands, k·p interpolation between the k-points): 17 s on 4 vCPUs (AMD EPYC).", "r²SCAN single point with independent-particle optics (6 atoms, 196 k-points, 1 k-point for the optics, 22 empty bands): 5 s on 4 vCPUs (AMD EPYC).", "Together these used 4.4 vCPU-minutes."]}}